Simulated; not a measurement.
{"formula": "Sr3Au2As4", "space_group": "C2/m", "property": "Bader charges", "method": {"name": "r²SCAN+rVV10, with Bader's analysis of the density", "program": "our DFT code", "known_error": "In our tests on over 100 crystals, our DFT code's and VASP's mean charges of an element differed by 0.01 e in the median, and by about 0.3 e at most, in perchlorates, where our DFT code's match a calculation with all the electrons."}, "notes": ["Sites are numbered by element in the order of the structure's list, and are given only where an element's atoms differ by 0.05 e or more.", "A Bader charge is not an oxidation state: in a salt it's usually smaller, and in an alloy it also counts how the atoms share the space.", "Our own script averages the atoms' charges, and gives any maximum of the density on a bond between two like atoms of a non-metal or metalloid to those atoms.", "Electrons between the atoms, as in an electride, count as an atom's unless the density has a maximum there.", "The values leave out spin–orbit coupling."], "values": {"mean_charges_e": {"Sr": 1.45, "Au": -0.7, "As": -0.74}, "charges_of_unlike_sites_e": {"As1": -0.89, "As2": -0.59}, "mean_basin_volumes_Å3": {"Sr": 19.2, "Au": 27.4, "As": 28.1}}, "structure": {"cell": {"a": 11.587, "b": 4.455, "c": 8.962, "beta": 103.46}, "sites": [["Sr", "2a", 0, 0, 0], ["Sr", "4i", 0.3502, 0, 0.343], ["Au", "4i", 0.37, 0, 0.7302], ["As", "4i", 0.0735, 0, 0.3689], ["As", "4i", 0.2926, 0, 0.9729]], "relaxed_in": "r²SCAN+rVV10", "starting_structure": "a calculated one from the Alexandria database"}, "ground_state": {"method": "r²SCAN+rVV10", "program": "our DFT code", "energy_above_hull_meV_per_atom": 79, "magnetic_order": "none"}, "run_times": {"this_property": ["Our DFT code, r²SCAN+rVV10 single point with Bader charges (9 atoms, 450 k-points): 18 s on 16 vCPUs (AMD EPYC)."]}}